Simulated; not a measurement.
{"formula": "ZrFe3", "space_group": "P6_3/mmc", "property": "plasma frequency and Fermi velocity", "method": {"name": "r²SCAN", "program": "The DFT code and BoltzTraP2 26.3.1", "known_error": "In our tests on 28 metals, its plasma frequencies missed the measured ones by 13% in the median and were mostly too high, most of all in the magnets Fe and FeSn, at 1.7 and 2.6 times the measured."}, "notes": ["BoltzTraP2 interpolated the bands from 160 irreducible k-points. The sums over the Fermi surface are at 300 K, without spin–orbit coupling. The plasma frequency is Drude's, unscreened. All electrons are taken to have one mean free path λ, which isn't calculated. Correlations that make electrons heavier are left out.", "These are the figures of the magnetic order that is given, and can change much with that order.", "The remaining notes are on the crystal's structure and ground state.", "r²SCAN puts the magnetic metals Cr, Fe and Co too low in energy beside many of their compounds, so one that has been made can seem unstable, most of all where that element is among its competing phases.", "r²SCAN can give a metal moments that are too large, or that the real one lacks, and can choose the wrong order."], "structure": {"cell": {"a": 4.97, "c": 16.04}, "sites": [["Zr", "2c", "1/3", "2/3", 0.25], ["Zr", "4f", "1/3", "2/3", 0.0373], ["Fe", "2a", 0, 0, 0], ["Fe", "2b", 0, 0, 0.25], ["Fe", "2d", "1/3", "2/3", 0.75], ["Fe", "12k", 0.1673, 0.3346, 0.6253]], "relaxed_in": "r²SCAN", "starting_structure": "a calculated one from the Alexandria database"}, "values": {"plasma_frequency_eV": 2.95, "rms_fermi_velocity_1e5_m_per_s": 3.08, "resistivity_times_mean_free_path_1e-16_ohm_m2": 18.6, "lowest_plasma_frequency_eV": 2.92, "highest_plasma_frequency_eV": 2.96, "resistivity_times_mean_free_path_along_best_axis_1e-16_ohm_m2": 18.2, "resistivity_times_mean_free_path_along_worst_axis_1e-16_ohm_m2": 19.5, "spin_polarisation_of_current_percent": -3}, "ground_state": {"method": "r²SCAN", "program": "dft", "energy_above_hull_meV_per_atom": 24, "magnetic_order": "ferrimagnetic"}, "notes_on_the_results": {"notes": ["The plasma frequency is 2.96 eV in the ab plane and 2.92 along c, with a root mean square of 2.95.", "The resistivity times λ is 18.2 × 10⁻¹⁶ Ω m² in the ab plane and 19.5 along c, with a harmonic mean of 18.6.", "The mean plasma frequency is 2.06 eV for the majority spin and 2.11 eV for the minority spin, which add in squares. In these sums the two spins have 0.24 and 0.26 states per eV and atom, with root-mean-square velocities of 3.08 and 3.07 × 10⁵ m/s. With one relaxation time, the current's spin polarisation is 3%, in favour of the minority spin."]}, "run_times": {"this_property": ["r²SCAN single point with band energies, 7 runs (24 atoms, 300 k-points, spin-polarised): from 33 s (bands at 63 k-points) to 3.6 min (bands at 160 k-points) on 16 vCPUs, summing to 12 min.", "BoltzTraP2, band interpolation and Boltzmann transport, 3 runs (24 atoms): from 5 s (23 bands, 28 irreducible k-points) to 7 s (25 bands, 160 irreducible k-points) on 4 vCPUs (Intel Xeon), summing to 17 s.", "Together these used 3.2 vCPU-hours."]}}